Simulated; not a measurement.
{"formula": "MgCl2", "space_group": "R-3m", "property": "Seebeck coefficient against doping and temperature", "of": {"carriers": "electrons"}, "method": {"name": "Boltzmann equation at a constant relaxation time, on HSE06's bands with spin–orbit coupling, as our own script fitted them to its levels and r²SCAN's", "program": "The DFT code and BoltzTraP2 26.3.1", "known_error": "In our only tests with gaps over 1 eV in r²SCAN, on three oxides and TiCoSb, whose gaps reach 2.2 eV, it fell short of all 14 measured coefficients, typically by a third."}, "notes": ["BoltzTraP2 interpolated the bands from 122 k-points that symmetry leaves distinct, and misses further points near the edges by about 1 meV.", "Each mass is that of one parabolic band with as many electrons and the same conductivity or Seebeck coefficient.", "The values without an axis are for grains of all orientations side by side.", "While one sign of carrier conducts, the coefficient depends on how the relaxation time changes with energy, and not on its length. The second set of values has scattering in proportion to the density of states, which in doped crystals missed measurements by more, nearly always falling short, and sometimes had the wrong sign.", "The highest power factor is sought among the dopings of 10¹⁷ to 10²¹ per cm³ that give the coefficient the carriers' own sign, and leave the Fermi level within 0.5 eV of the gap.", "Doping only moves the Fermi level in the static crystal's bands, which is crude at 10²¹ per cm³. Phonon drag and polarons are left out, and whether the crystal can be so doped or so heated isn't calculated.", "The remaining notes are on the crystal's structure and ground state.", "The gap of a halide in r²SCAN+rVV10 is typically 25 to 35% too narrow, by our tests."], "caution": "Some of these results are doubtful; see the notes after them.", "values": {"net_doping_per_cm3": [1e+18, 1e+19, 1e+20, 1e+21], "seebeck_coefficient_microvolt_per_K": {"300 K": [-367, -180, -52, null], "600 K": [-457, -263, -99, null], "900 K": [-510, -315, -137, null]}, "seebeck_coefficient_with_scattering_by_density_of_states_microvolt_per_K": {"300 K": [-318, -140, -32, null], "600 K": [-408, -217, -65, null], "900 K": [-460, -265, -96, null]}, "seebeck_coefficient_by_axis_microvolt_per_K": {"a": {"300 K": [-367, -180, -53, null], "600 K": [-457, -263, -100, null], "900 K": [-511, -315, -138, null]}, "c": {"300 K": [-367, -180, -52, null], "600 K": [-456, -262, -98, null], "900 K": [-509, -313, -136, null]}}, "conductivity_over_relaxation_time_1e18_per_ohm_m_s": {"300 K": [0.074, 0.74, 7.0, null], "600 K": [0.072, 0.72, 6.9, null], "900 K": [0.07, 0.7, 6.7, null]}, "conductivity_over_relaxation_time_by_axis_1e18_per_ohm_m_s": {"a": {"300 K": [0.08, 0.79, 7.5, null], "600 K": [0.078, 0.77, 7.4, null], "900 K": [0.076, 0.75, 7.3, null]}, "c": {"300 K": [0.064, 0.63, 5.9, null], "600 K": [0.062, 0.62, 5.8, null], "900 K": [0.06, 0.6, 5.7, null]}}, "fermi_level_above_the_conduction_band_bottom_eV": {"300 K": [-0.04, 0.03, 0.2, null], "600 K": [-0.14, -0.02, 0.19, null], "900 K": [-0.27, -0.08, 0.17, null]}, "conductivity_mass_in_electron_masses": {"300 K": [0.38, 0.38, 0.4, null], "600 K": [0.39, 0.39, 0.41, null], "900 K": [0.4, 0.4, 0.42, null]}, "seebeck_mass_in_electron_masses": {"300 K": [0.37, 0.37, 0.38, null], "600 K": [0.38, 0.38, 0.38, null], "900 K": [0.38, 0.38, 0.39, null]}, "highest_power_factor_over_relaxation_time_1e10_W_per_m_K2_s": {"300 K": 2.5, "600 K": 7.1, "900 K": 13}, "doping_at_that_power_factor_per_cm3": {"300 K": 2e+19, "600 K": 6e+19, "900 K": 1e+20}, "seebeck_coefficient_at_that_power_factor_microvolt_per_K": {"300 K": -130, "600 K": -131, "900 K": -135}, "gap_of_these_bands_eV": 6.95}, "structure": {"cell": {"a": 3.624, "c": 17.513}, "sites": [["Mg", "3a", 0, 0, 0], ["Cl", "6c", 0, 0, 0.2553]], "relaxed_in": "r²SCAN+rVV10", "starting_structure": "a calculated one from the Materials Project"}, "ground_state": {"method": "r²SCAN+rVV10", "program": "dft", "energy_above_hull_meV_per_atom": 0, "magnetic_order": "none"}, "notes_on_the_results": {"notes": ["The bands are r²SCAN's, corrected by a fit to HSE06's own levels at 64 k-points. Near the edges the fit misses a point that is left out of it by about 1 meV, on average.", "The bands have a gap of 6.95 eV, against a gap of 6.42 eV in r²SCAN with spin–orbit coupling.", "Within 0.3 eV of their bottom, the conduction bands have minima at Γ (one valley).", "A null Seebeck coefficient at one doping is where the Fermi level would lie over 0.5 eV beyond the gap, which wasn't calculated."]}, "run_times": {"this_property": ["r²SCAN single point, 2 runs (3 atoms): 5 s (196 k-points) and 6 s (700 k-points) on 4 vCPUs (AMD EPYC).", "r²SCAN single point with band energies, 2 runs (3 atoms, 196 k-points): 5 s (bands at 4 k-points) and 6 s (bands at 98 k-points) on 4 vCPUs (AMD EPYC).", "r²SCAN+SOC single point with band energies, 4 runs (3 atoms, 196 k-points): from 6 s (bands at 8 k-points) to 16 s (bands at 80 k-points) on 4 vCPUs (Intel Xeon), summing to 45 s.", "Gaussian-process model of a hybrid's correction to the bands, 3 runs: 1 s each on 4 vCPUs, summing to 3 s.", "HSE06+SOC single point with band energies, 2 runs (3 atoms, 108 k-points, light settings): 15 s (bands at 28 k-points) and 21 s (bands at 20 k-points) on 16 vCPUs.", "BoltzTraP2, band interpolation and Boltzmann transport (3 atoms, 6 bands, 122 irreducible k-points): 11 s on 4 vCPUs (Intel Xeon).", "BoltzTraP2, band interpolation and search for valleys (3 atoms, 6 bands, 122 irreducible k-points): 5 s on 4 vCPUs (Intel Xeon).", "Together these used 15 vCPU-minutes."]}}